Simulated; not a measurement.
{"formula": "La2CuScS5", "space_group": "Pnma", "property": "refractive index and optical absorption", "method": {"name": "r²SCAN by independent particles, moved to HSE06's gap, without excitons, local fields, phonons or spin–orbit coupling", "program": "dft", "known_error": "In our tests on 54 crystals with direct gaps over 1.2 eV, it missed the refractive index measured below the gap by 3% on average, while Abbe numbers were about a quarter too high, and absorption near the edge was often only half the measured."}, "notes": ["r²SCAN misplaces the f levels of La, so the transitions from or to them are unreliable.", "The onsets share the error of HSE06's gap. In our tests on 80 compounds of Cu or Ag, HSE06 missed the measured gap by 0.35 eV on average, and was usually too narrow.", "The remaining notes are on the crystal's structure and ground state.", "r²SCAN puts Cu's and Ag's filled d levels too high, so such a compound's gap is typically 0.6 to 1.1 eV too narrow, and can close."], "caution": "Some of these results are doubtful; see the notes after them.", "values": {"refractive_index_at_long_wavelengths": 2.71, "electronic_permittivity": 7.35, "refractive_index_at_589_nm": 2.97, "refractive_index_at_589_nm_by_polarisation": {"along a": 2.96, "along b": 3.01, "along c": 2.96}, "birefringence_at_long_wavelengths": 0.032, "birefringence_at_589_nm": 0.051, "abbe_number": null, "onset_of_direct_absorption_at_1_per_μm_eV": 2.15, "onset_above_band_gap_eV": 0.8, "onset_of_direct_absorption_at_10_per_μm_eV": 3.05, "direct_absorption_at_589_nm_per_μm": 0.86, "efficiency_of_an_ideal_solar_cell_0.5_μm_thick_by_direct_absorption_percent": 16.6}, "structure": {"cell": {"a": 11.513, "b": 3.917, "c": 16.993}, "sites": [["La", "4c", 0.0177, 0.25, 0.1784], ["La", "4c", 0.3669, 0.25, 0.0938], ["Cu", "4c", 0.4149, 0.25, 0.4995], ["Sc", "4c", 0.3057, 0.25, 0.8629], ["S", "4c", 0.0111, 0.25, 0.6943], ["S", "4c", 0.1038, 0.25, 0.9275], ["S", "4c", 0.117, 0.25, 0.4602], ["S", "4c", 0.2565, 0.25, 0.2764], ["S", "4c", 0.3169, 0.25, 0.615]], "relaxed_in": "r²SCAN", "starting_structure": "a guess, made by putting other elements into another crystal's structure, and relaxing or resizing it with learned potentials"}, "ground_state": {"method": "r²SCAN", "program": "dft", "energy_above_hull_meV_per_atom": 0, "magnetic_order": "none"}, "notes_on_the_results": {"notes": ["Every transition is moved up by 0.63 eV, which makes the least direct gap 1.35 eV, as in HSE06. That is also its band gap.", "The transition across r²SCAN's least direct gap, at Γ, is forbidden or nearly so: its Kane energy 2|p|²/m is under 0.01 eV. The first transition at that point whose mean Kane energy is 1 eV or more lies 1.75 eV higher.", "Direct absorption that is under 1 per μm, but can still matter in a thick piece, begins at the least direct gap of 1.35 eV.", "Some polarisation reaches 1 per μm at 1.78 eV, and at 2.24 eV all of them do, a spread of 0.46 eV. By axis, it is first reached at 2.24 eV along a, 2.15 eV along b and 1.78 eV along c. In between, the strongest absorption falls back to 1.2 per μm, at 2.08 eV.", "Up to 8 eV, the mean ε₂, smoothed by 0.1 eV, has a peak of 8.8 at 5.7 eV.", "Light of 589 nm lies above the direct gap, so the index there is the real part of a complex one, which we haven't tested and which can change fast with the wavelength. The mean index rises by 0.1967 from 656 to 486 nm, for an Abbe number of 10.1, which doesn't count, since the crystal absorbs at or near those wavelengths.", "Sunlight (AM1.5G) offers 34.8 mA/cm² above the band gap of 1.35 eV, of which a film 500 nm thick on a mirror, with no reflection at its front, absorbs 17.4. With only the radiative loss of a perfect absorber with that gap, a film's efficiency would be 16.6%."]}, "run_times": {"this_property": ["HSE06 single point with band energies (36 atoms, 12 k-points, bands at 2 k-points): 49 s on 32 vCPUs (AMD EPYC).", "r²SCAN single point with independent-particle optics (36 atoms, 60 k-points, 30-point k-mesh for the optics, 425 bands, k·p interpolation between the k-points): 1.8 min on 16 vCPUs (AMD EPYC).", "r²SCAN single point with independent-particle optics (36 atoms, 60 k-points, 1 k-point for the optics, 167 empty bands): 53 s on 16 vCPUs (AMD EPYC).", "Together these used 69 vCPU-minutes."]}}